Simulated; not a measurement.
{"material": "amorphous B₀.₉Y₀.₁O₀.₉₁N₀.₃₉ on GaN", "family": "amorphous insulators on GaN and silicon carbide", "design": {"channel": "GaN", "host": "B", "guest": "Y", "share": 0.1, "nitrogen": 0.3}, "what": "one cell of amorphous B₀.₉Y₀.₁O₀.₉₁N₀.₃₉", "formula": "Y6B53N23O54", "method": "Quenched from the melt with the learned potential PET-MAD, which also gave the vibrations, and relaxed with its cell in r²SCAN (our DFT code). The gap with vibrations is from one snapshot, so its difference from the gap at rest is noisy. A gap is at Γ. It passes over one filled level for every 20 anions, and up to as many empty ones that are spread over fewer than ten atoms. The optical permittivity is from r²SCAN in VASP.", "check_against_measurements": {"summary": "Barriers for holes were compared with 18 photoemission values from three groups, mostly of simple oxides on GaN. A change of insulator within one group's values was 0.63 eV off, against 1.03 eV for predicting no change, but among the metal oxides alone it was hardly better than predicting no change. Barriers for electrons failed the same check (1.6 eV off, no better than no change), and oxynitrides, the interface's own dipole and the other properties are unchecked.", "properties": {"barrier for holes": {"bar": "missed, with an error in a change of 0.63 eV, where 0.5 was allowed and predicting no change gives 1.03", "least_change_taken_as_resolved": "0.65 eV"}}, "failed": {"barrier for electrons": "an error in a change of 1.63 eV, against a bar of 0.50 and 1.60 for predicting no change"}}, "known_limit": "Against 12 measured cases on GaN and SiC, ten of this method's conduction edges were within about 0.8 eV, as often high as low. MgO's was about 3 eV too low, and that of an oxide of Al and Ti 1.5 eV too high. So a change in the barrier for electrons between insulators was no better than predicting none.", "caveats": ["By our own rule, a cell is partly crystallised if its cations' strongest Bragg peak is over half a perfect crystal's. Glassy ones have 0.15 to 0.4 of it, and some lie between.", "The hybrid's gaps of these glasses can miss those of real films by about 2 eV either way. Silica's is 9.9 eV against a measured 8.9 (Afanas'ev and Stesmans, 2000), and MgO's barriers on GaN are 2.3 eV for holes and 0.1 for electrons, against a measured 1.2 and 2.8 (Supardan and colleagues, 2019)."], "quench_ps": 15.0, "partly_crystallised": false, "density_g_cm3": 2.194, "optical_permittivity_zz": 2.651, "gap_ev": {"r2scan": 4.274, "hse06": 5.196, "dielectric_dependent_pbe0": 7.165, "dielectric_dependent_pbe0_with_vibrations": 6.93}, "cations": {"B": {"anions_around": 2.943, "median_bond_angstrom": 1.398}, "Y": {"anions_around": 7.0, "median_bond_angstrom": 2.329}}, "largest_force_left_ev_angstrom": 0.045, "structure_from_learned_potential": {"lattice_angstrom": [[12.235, 0.0, 0.0], [0.0, 12.235, 0.0], [0.0, 0.0, 12.235]], "sites_fractional": [["O", 0.5621, 0.0742, 0.1981], ["O", 0.1974, 0.743, 0.8095], ["N", 0.2575, 0.3603, 0.6126], ["B", 0.63, 0.5743, 0.0558], ["O", 0.7704, 0.9734, 0.2872], ["B", 0.1858, 0.4941, 0.0823], ["B", 0.5495, 0.4698, 0.619], ["O", 0.4596, 0.3873, 0.9015], ["N", 0.9618, 0.725, 0.6013], ["O", 0.5668, 0.2184, 0.0668], ["O", 0.6657, 0.2385, 0.2274], ["B", 0.0411, 0.0831, 0.8696], ["B", 0.6152, 0.1221, 0.8295], ["O", 0.0442, 0.9064, 0.0306], ["B", 0.9066, 0.9598, 0.7615], ["B", 0.274, 0.6639, 0.8276], ["O", 0.204, 0.2437, 0.7734], ["B", 0.2607, 0.7934, 0.2229], ["O", 0.2634, 0.429, 0.7997], ["B", 0.3782, 0.5204, 0.1458], ["B", 0.5493, 0.5519, 0.2334], ["O", 0.6357, 0.5588, 0.1664], ["B", 0.4736, 0.9812, 0.4902], ["O", 0.2622, 0.9013, 0.4543], ["O", 0.8519, 0.7115, 0.2138], ["B", 0.4832, 0.8726, 0.9152], ["N", 0.2472, 0.301, 0.4067], ["O", 0.4457, 0.5879, 0.2055], ["B", 0.4868, 0.6254, 0.762], ["O", 0.7603, 0.9026, 0.5496], ["O", 0.3109, 0.0804, 0.7513], ["O", 0.1513, 0.0118, 0.1508], ["B", 0.0149, 0.4252, 0.3925], ["N", 0.3691, 0.6568, 0.7545], ["B", 0.7953, 0.4315, 0.3886], ["O", 0.5652, 0.6585, 0.8283], ["O", 0.5792, 0.8006, 0.1506], ["Y", 0.4581, 0.1297, 0.6615], ["Y", 0.9597, 0.6881, 0.0801], ["B", 0.999, 0.2664, 0.9671], ["Y", 0.1503, 0.7017, 0.6284], ["B", 0.2788, 0.329, 0.7368], ["B", 0.4634, 0.2972, 0.8382], ["N", 0.0049, 0.1656, 0.9278], ["O", 0.2388, 0.8669, 0.6391], ["B", 0.9839, 0.4715, 0.0317], ["B", 0.227, 0.0136, 0.2367], ["N", 0.9074, 0.4672, 0.3709], ["N", 0.0947, 0.7128, 0.455], ["O", 0.0337, 0.7315, 0.267], ["O", 0.7511, 0.5302, 0.4299], ["N", 0.2525, 0.5125, 0.3729], ["O", 0.8916, 0.0411, 0.6963], ["B", 0.9211, 0.7115, 0.2961], ["O", 0.7475, 0.7184, 0.8334], ["B", 0.9047, 0.7859, 0.6663], ["O", 0.564, 0.4993, 0.3304], ["B", 0.2476, 0.4752, 0.8991], ["O", 0.4273, 0.5888, 0.4347], ["B", 0.8554, 0.5701, 0.4079], ["B", 0.6949, 0.8551, 0.4861], ["O", 0.5626, 0.2721, 0.3872], ["N", 0.2806, 0.9071, 0.2605], ["N", 0.5352, 0.2075, 0.8626], ["B", 0.5047, 0.5079, 0.4226], ["N", 0.4904, 0.5587, 0.6631], ["O", 0.3538, 0.2, 0.5399], ["B", 0.6569, 0.283, 0.327], ["O", 0.7459, 0.3361, 0.3713], ["N", 0.2434, 0.109, 0.2992], ["O", 0.5968, 0.2567, 0.5782], ["B", 0.1192, 0.7171, 0.3437], ["B", 0.0294, 0.4361, 0.6062], ["O", 0.0958, 0.4048, 0.3162], ["N", 0.2624, 0.5303, 0.1657], ["B", 0.596, 0.1714, 0.1675], ["B", 0.4969, 0.438, 0.9931], ["N", 0.6509, 0.6776, 0.0058], ["Y", 0.2838, 0.912, 0.8091], ["N", 0.7726, 0.2725, 0.6635], ["B", 0.2461, 0.5842, 0.2737], ["O", 0.05, 0.4102, 0.4979], ["B", 0.3775, 0.59, 0.655], ["O", 0.596, 0.4885, 0.9902], ["B", 0.9683, 0.8943, 0.9474], ["B", 0.798, 0.045, 0.3558], ["B", 0.29, 0.2874, 0.5244], ["N", 0.8965, 0.6803, 0.4086], ["O", 0.2551, 0.5892, 0.9077], ["O", 0.9009, 0.5423, 0.0168], ["N", 0.8957, 0.8072, 0.9476], ["B", 0.3286, 0.9194, 0.368], ["O", 0.5811, 0.855, 0.9629], ["O", 0.277, 0.7708, 0.1141], ["O", 0.6307, 0.4192, 0.6784], ["O", 0.9722, 0.9746, 0.8618], ["O", 0.1162, 0.5074, 0.6441], ["N", 0.8687, 0.8463, 0.7513], ["B", 0.6035, 0.7788, 0.0478], ["B", 0.2982, 0.9102, 0.5589], ["O", 0.1382, 0.0598, 0.815], ["B", 0.2453, 0.2012, 0.3499], ["B", 0.2192, 0.1366, 0.7784], ["O", 0.2193, 0.428, 0.996], ["B", 0.3056, 0.8368, 0.0309], ["Y", 0.5968, 0.9206, 0.269], ["O", 0.6615, 0.1004, 0.9316], ["B", 0.6703, 0.3196, 0.6453], ["N", 0.9452, 0.4009, 0.6696], ["B", 0.6575, 0.683, 0.8873], ["N", 0.2282, 0.7024, 0.292], ["O", 0.3967, 0.2899, 0.7476], ["N", 0.5256, 0.4284, 0.5095], ["O", 0.4378, 0.9468, 0.3849], ["O", 0.0784, 0.5299, 0.0848], ["O", 0.6296, 0.0806, 0.7308], ["O", 0.8183, 0.1132, 0.4297], ["N", 0.9914, 0.3627, 0.0072], ["O", 0.6273, 0.8149, 0.4197], ["B", 0.5866, 0.1797, 0.9675], ["B", 0.8339, 0.787, 0.8522], ["B", 0.9825, 0.7072, 0.4856], ["O", 0.5621, 0.0369, 0.5123], ["B", 0.1986, 0.4043, 0.3665], ["B", 0.3231, 0.5548, 0.4596], ["O", 0.4592, 0.9312, 0.8277], ["Y", 0.7491, 0.0849, 0.5967], ["O", 0.3998, 0.9586, 0.5766], ["O", 0.3896, 0.8146, 0.9633], ["N", 0.2911, 0.565, 0.5752], ["O", 0.4232, 0.4462, 0.0765], ["O", 0.236, 0.9227, 0.9991], ["B", 0.5583, 0.3186, 0.4882], ["B", 0.2196, 0.4701, 0.612], ["B", 0.1418, 0.9512, 0.0613], ["B", 0.8613, 0.337, 0.6708]]}, "structure_after_r2scan": {"lattice_angstrom": [[11.74, 0.194, -0.076], [0.194, 11.764, -0.188], [-0.076, -0.188, 12.567]], "sites_fractional": [["O", 0.6054, 0.0759, 0.1951], ["O", 0.186, 0.742, 0.7947], ["N", 0.2614, 0.3644, 0.6135], ["B", 0.64, 0.5667, 0.0665], ["O", 0.8224, 0.9903, 0.2931], ["B", 0.1638, 0.4976, 0.0809], ["B", 0.567, 0.4786, 0.6112], ["O", 0.4626, 0.3872, 0.8998], ["N", 0.9512, 0.7414, 0.5973], ["O", 0.579, 0.2149, 0.0608], ["O", 0.6649, 0.2683, 0.2196], ["B", 0.0375, 0.0756, 0.8778], ["B", 0.622, 0.1054, 0.8292], ["O", 0.0215, 0.9074, 0.0419], ["B", 0.9063, 0.9473, 0.7649], ["B", 0.27, 0.6639, 0.8214], ["O", 0.1914, 0.2476, 0.7646], ["B", 0.2519, 0.7916, 0.2148], ["O", 0.2537, 0.4343, 0.8001], ["B", 0.3666, 0.5069, 0.1433], ["B", 0.5445, 0.54, 0.2308], ["O", 0.6388, 0.5629, 0.1763], ["B", 0.4999, 0.9738, 0.4803], ["O", 0.2983, 0.8574, 0.4464], ["O", 0.8064, 0.7734, 0.2236], ["B", 0.477, 0.8696, 0.9126], ["N", 0.2485, 0.3064, 0.4138], ["O", 0.4375, 0.5782, 0.2003], ["B", 0.4913, 0.6173, 0.7641], ["O", 0.7777, 0.8559, 0.5669], ["O", 0.2976, 0.0742, 0.7247], ["O", 0.1452, 0.0055, 0.159], ["B", 0.0021, 0.4514, 0.402], ["N", 0.3697, 0.6523, 0.7531], ["B", 0.7873, 0.4683, 0.3752], ["O", 0.5594, 0.6272, 0.849], ["O", 0.5729, 0.806, 0.1387], ["Y", 0.4622, 0.119, 0.6598], ["Y", 0.8992, 0.6872, 0.0868], ["B", 0.9959, 0.249, 0.0075], ["Y", 0.1397, 0.7128, 0.618], ["B", 0.272, 0.332, 0.7352], ["B", 0.4636, 0.291, 0.839], ["N", 0.0114, 0.1504, 0.9546], ["O", 0.2614, 0.8573, 0.6291], ["B", 0.9553, 0.4576, 0.0713], ["B", 0.2294, 0.0099, 0.239], ["N", 0.9006, 0.5168, 0.3693], ["N", 0.0771, 0.7149, 0.4438], ["O", 0.0005, 0.7558, 0.2667], ["O", 0.725, 0.5706, 0.4073], ["N", 0.2539, 0.5192, 0.3697], ["O", 0.9077, 0.0267, 0.6941], ["B", 0.8876, 0.765, 0.2972], ["O", 0.7454, 0.6927, 0.8269], ["B", 0.8589, 0.8065, 0.6384], ["O", 0.5536, 0.4727, 0.3184], ["B", 0.2358, 0.4834, 0.8977], ["O", 0.4382, 0.5927, 0.4306], ["B", 0.8319, 0.6147, 0.4003], ["B", 0.7579, 0.8106, 0.4644], ["O", 0.5929, 0.2571, 0.3952], ["N", 0.2888, 0.9014, 0.2611], ["N", 0.5387, 0.1965, 0.8637], ["B", 0.5125, 0.5002, 0.417], ["N", 0.5058, 0.5738, 0.6544], ["O", 0.3719, 0.2014, 0.535], ["B", 0.6665, 0.2982, 0.3229], ["O", 0.757, 0.3622, 0.3613], ["N", 0.244, 0.1096, 0.3011], ["O", 0.6133, 0.2521, 0.5839], ["B", 0.0962, 0.7264, 0.3356], ["B", 0.023, 0.4402, 0.6119], ["O", 0.0856, 0.417, 0.3325], ["N", 0.247, 0.5205, 0.1647], ["B", 0.6163, 0.1797, 0.1617], ["B", 0.4956, 0.4289, 0.9972], ["N", 0.6689, 0.6683, 0.0107], ["Y", 0.2726, 0.912, 0.8026], ["N", 0.7883, 0.2622, 0.682], ["B", 0.233, 0.5827, 0.269], ["O", 0.0082, 0.418, 0.5046], ["B", 0.3851, 0.6002, 0.647], ["O", 0.5989, 0.4765, 0.0077], ["B", 0.9571, 0.8871, 0.9513], ["B", 0.8394, 0.0591, 0.3692], ["B", 0.2996, 0.2904, 0.5254], ["N", 0.8602, 0.7379, 0.414], ["O", 0.2569, 0.5993, 0.9081], ["O", 0.8555, 0.5188, 0.0661], ["N", 0.8854, 0.7958, 0.9416], ["B", 0.351, 0.9025, 0.3615], ["O", 0.5807, 0.843, 0.9536], ["O", 0.2685, 0.7721, 0.1078], ["O", 0.6517, 0.4282, 0.6726], ["O", 0.9687, 0.9656, 0.8665], ["O", 0.1143, 0.5195, 0.63], ["N", 0.8539, 0.8401, 0.7514], ["B", 0.6049, 0.7747, 0.042], ["B", 0.3273, 0.8864, 0.549], ["O", 0.1286, 0.06, 0.8079], ["B", 0.2458, 0.2037, 0.3545], ["B", 0.2066, 0.136, 0.7632], ["O", 0.194, 0.4388, 0.9876], ["B", 0.2935, 0.8367, 0.0248], ["Y", 0.6447, 0.913, 0.257], ["O", 0.6737, 0.0835, 0.9275], ["B", 0.6872, 0.3183, 0.6516], ["N", 0.9646, 0.3964, 0.6939], ["B", 0.662, 0.6611, 0.8921], ["N", 0.2026, 0.7038, 0.2771], ["O", 0.3945, 0.2836, 0.7499], ["N", 0.5445, 0.4284, 0.5055], ["O", 0.4599, 0.9454, 0.3763], ["O", 0.0507, 0.5362, 0.0931], ["O", 0.6378, 0.0633, 0.7314], ["O", 0.8506, 0.1196, 0.4526], ["N", 0.9765, 0.3425, 0.0611], ["O", 0.666, 0.8289, 0.4093], ["B", 0.5971, 0.1696, 0.9644], ["B", 0.8283, 0.7738, 0.8423], ["B", 0.9674, 0.7328, 0.4862], ["O", 0.5869, 0.0353, 0.5097], ["B", 0.1966, 0.4112, 0.3722], ["B", 0.3289, 0.563, 0.4539], ["O", 0.4523, 0.9359, 0.8313], ["Y", 0.7579, 0.0787, 0.601], ["O", 0.4266, 0.9454, 0.5651], ["O", 0.3805, 0.813, 0.9569], ["N", 0.298, 0.5713, 0.5671], ["O", 0.4124, 0.4292, 0.0728], ["O", 0.2169, 0.9242, 0.9949], ["B", 0.5788, 0.3106, 0.4915], ["B", 0.2227, 0.4784, 0.6054], ["B", 0.1252, 0.9514, 0.0665], ["B", 0.88, 0.328, 0.6922]]}, "run_times": ["r²SCAN and HSE06 on the channel's crystal in our DFT code (4 atoms): 11 s on 16 vCPUs (Intel Xeon).", "melt, quench and vibrations of the glass with PET-MAD, 6 runs (136 atoms): 2,813 to 3,064 s each on 4 vCPUs (AMD EPYC).", "r²SCAN relaxation of the glass in our DFT code, 6 runs (136 atoms): 104 to 662 s each on 16 vCPUs (AMD EPYC, Intel Xeon).", "levels of the glass in our DFT code, once with HSE06 and twice with dielectric-dependent PBE0, 6 runs (136 atoms): 250 to 452 s each on 16 vCPUs (AMD EPYC, Intel Xeon).", "melt and quench of the insulator on the channel with PET-MAD, 10 runs (314 atoms): 1,206 to 2,616 s each on 16 vCPUs (AMD EPYC, Intel Xeon).", "r²SCAN relaxation of the stack in our DFT code, 10 runs (404 atoms): 323 to 1,519 s each on 16 vCPUs (AMD EPYC, Intel Xeon)."]}